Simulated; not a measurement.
{"formula": "RbBiH2F8", "space_group": "P-1", "property": "refractive index and optical absorption", "method": {"name": "r²SCAN+rVV10 by independent particles, moved to HSE06's gap, without excitons, local fields, phonons or spin–orbit coupling", "program": "dft", "known_error": "In our tests on 54 crystals with direct gaps over 1.2 eV, it missed the refractive index measured below the gap by 3% on average, while Abbe numbers were about a quarter too high, and absorption near the edge was often only half the measured."}, "notes": ["If p, d or f levels of Bi form a band edge, spin–orbit coupling mixes them, which can brighten a weak or forbidden transition, though not one that parity forbids, and can shrink the spread between polarisations.", "The onsets rest on HSE06's gap, which is too narrow in such halides, and leave out excitons, which lower a real edge and so take back part of that error. In our tests on five, that gap lay from 1.5 eV under the measured edge of absorption to 0.3 above it.", "The remaining notes are on the crystal's structure and ground state.", "The gap of a halide in r²SCAN+rVV10 is typically 25 to 35% too narrow, by our tests."], "caution": "The crystal's structure or ground state is in some doubt; see the notes after the results.", "structure": {"cell": {"a": 4.879, "b": 4.835, "c": 8.007, "alpha": 87.31, "beta": 98.29, "gamma": 110.29}, "sites": [["Rb", "1a", 0, 0, 0], ["Bi", "1b", 0, 0, 0.5], ["H", "2i", 0.3407, 0.5732, 0.7904], ["F", "2i", 0.2137, 0.2523, 0.3214], ["F", "2i", 0.2526, 0.7532, 0.5108], ["F", "2i", 0.2697, 0.2473, 0.6972], ["F", "2i", 0.3469, 0.6808, 0.8878]], "relaxed_in": "r²SCAN+rVV10", "starting_structure": "a calculated one from the Alexandria database"}, "values": {"refractive_index_at_long_wavelengths": 1.47, "electronic_permittivity": 2.16, "refractive_index_at_589_nm": 1.49, "refractive_index_at_589_nm_by_polarisation": {"at 41° from a": 1.46, "at 41° from c": 1.48, "at 43° from b": 1.51}, "birefringence_at_long_wavelengths": 0.043, "birefringence_at_589_nm": 0.044, "abbe_number": 46, "onset_of_direct_absorption_at_1_per_μm_eV": 5.18, "onset_above_band_gap_eV": 0.04, "onset_of_direct_absorption_at_10_per_μm_eV": 5.75, "direct_absorption_at_589_nm_per_μm": 0, "efficiency_of_an_ideal_solar_cell_0.5_μm_thick_by_direct_absorption_percent": 0.0}, "ground_state": {"method": "r²SCAN+rVV10", "program": "dft", "energy_above_hull_meV_per_atom": 43, "magnetic_order": "none"}, "notes_on_the_results": {"notes": ["Every transition is moved up by 1.47 eV, which makes the least direct gap 5.17 eV, as in HSE06. The band gap in HSE06 is 5.14 eV, and without phonons nothing is absorbed between the two.", "The transition across r²SCAN+rVV10's least direct gap, at Γ, is weak: its Kane energy 2|p|²/m is 0.41 eV, as a mean over polarisations. The first transition at that point whose mean Kane energy is 1 eV or more lies 2.81 eV higher.", "Some polarisation reaches 1 per μm at 5.17 eV, and at 5.65 eV all of them do, a spread of 0.47 eV. The first polarisation lies at 52° from a and the last at 10° from c, 88° apart.", "Up to 12 eV, the mean ε₂, smoothed by 0.1 eV, has peaks of 1.3 at 6.1 eV and 4.8 at 8.7 eV.", "The remaining notes are on the crystal's structure and ground state.", "The crystal's strongest bonds, judged by their lengths, formed layers before its relaxation, and now form a three-dimensional network."]}, "run_times": {"this_property": ["HSE06 single point with band energies (12 atoms, 32 k-points, bands at 6 k-points): 9 s on 16 vCPUs (AMD EPYC).", "r²SCAN+rVV10 single point with independent-particle optics (12 atoms, 100 k-points, 50-point k-mesh for the optics, 79 bands, k·p interpolation between the k-points): 13 s on 16 vCPUs (Intel Xeon).", "r²SCAN+rVV10 single point with independent-particle optics (12 atoms, 100 k-points, 1 k-point for the optics, 22 empty bands): 13 s on 16 vCPUs (Intel Xeon).", "Together these used 9.3 vCPU-minutes."]}}